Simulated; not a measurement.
{"formula": "TlHg2Br5", "space_group": "Cmcm", "property": "Bader charges", "method": {"name": "r²SCAN+rVV10, with Bader's analysis of the density", "program": "our DFT code", "known_error": "In our tests on over 100 crystals, our DFT code's and VASP's mean charges of an element differed by 0.01 e in the median, and by about 0.3 e at most, in perchlorates, where our DFT code's match a calculation with all the electrons."}, "notes": ["Sites are numbered by element in the order of the structure's list, and are given only where an element's atoms differ by 0.05 e or more.", "A Bader charge is not an oxidation state: in a salt it's usually smaller, and in an alloy it also counts how the atoms share the space.", "Our own script averages the atoms' charges, and gives any maximum of the density on a bond between two like atoms of a non-metal or metalloid to those atoms.", "The values leave out spin–orbit coupling.", "The remaining notes are on the crystal's structure and ground state.", "Without spin–orbit coupling, the gap in r²SCAN+rVV10 of a halide of Tl or Pb is typically about 10% too narrow."], "caution": "The crystal's structure or ground state is in some doubt; see the notes after the results.", "structure": {"cell": {"a": 5.949, "b": 11.751, "c": 14.544}, "sites": [["Tl", "4c", 0, 0.4781, 0.25], ["Hg", "8f", 0, 0.16, 0.5659], ["Br", "4c", 0, 0.7418, 0.25], ["Br", "8f", 0, 0.0409, 0.1289], ["Br", "8f", 0, 0.3488, 0.0224]], "relaxed_in": "r²SCAN+rVV10", "starting_structure": "a calculated one from the Alexandria database"}, "values": {"mean_charges_e": {"Tl": 0.73, "Hg": 0.73, "Br": -0.44}, "charges_of_unlike_sites_e": {"Br1": -0.56, "Br2": -0.41, "Br3": -0.41}, "mean_basin_volumes_Å3": {"Tl": 34.0, "Hg": 22.2, "Br": 34.7}}, "ground_state": {"method": "r²SCAN+rVV10", "program": "our DFT code", "energy_above_hull_meV_per_atom": 34, "magnetic_order": "none"}, "notes_on_the_results": {"notes": ["The remaining notes are on the crystal's structure and ground state.", "The crystal's relaxation moved far from the starting structure."]}, "run_times": {"this_property": ["Our DFT code, r²SCAN+rVV10 single point with Bader charges (16 atoms, 80 k-points): 18 s on 16 vCPUs (Intel Xeon)."]}}